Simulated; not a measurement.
{"material": "amorphous SiO₂/largely crystalline HfO₂ with an oxide layer of 75% B and 25% Nb", "family": "dipole layers between amorphous silica and largely crystalline hafnia", "design": {"dopant": "Nb", "codopant": "B", "share": 75}, "added_cations_1e14_per_cm2": {"B": 5.44, "Nb": 1.81}, "method": "Learned potentials made this structure. NEP89 quenched the two films, and PET-MAD relaxed them, and then, with every mass set to 25 u, melted the middle of the stack at 5000 K, held it at 3200 K for 4.5 ps, cooled it to 1400 K in 9 ps and then to 100 K, and relaxed it. r²SCAN at 500 eV (PAW, Γ point, dipole correction) then relaxed it for up to 12 steps, towards 0.12 eV/Å. Atoms tagged 0 stayed where the potentials put them, and those tagged 2 moved as one body. The undoped stacks' and crystalline oxides' values were calculated beforehand in the DFT code, with the same PAW files. A threshold shift is the vacuum step of a blank, which is the same stack with a layer of HfO₂, less this stack's.", "check_against_measurements": "This method missed its check: for six elements, differences between mean shifts were 0.32 V off, where 0.25 was allowed and predicting no change gives 0.44. That supports a large change's direction, and not its size. The other quantities are unchecked. No measured shift was compared for B. No measured shift was compared for Nb.", "limits": "There is no silicon channel, gate metal or fixed charge, and the layer was put at the interface by hand. The potentials have no explicit long-range electrostatics. PET-MAD's energies favour large dipoles more than r²SCAN's do, so it probably exaggerates differences between layers. The slab's free faces can set its gap. The melt's height is fixed by an assumed volume for each oxide, which the added thickness mostly repeats.", "note": "This is one small glass. Its step scatters from glass to glass by 0.6 to 1.2 V, depending on the layer, so only the mean of many is a prediction. A state's shares are as the DFT code divides it among the atoms, and another division would give other shares.", "zero_of_the_shifts": "The blank only adds HfO₂ to HfO₂, which should shift nothing, yet its vacuum step lies 0.26 ± 0.05 V from that of the stack with no layer, for an unknown cause. So the zero of these shifts is unsure by about that much, and those from the blank were mostly more negative than the measured ones. This layer's mean shift is negative from the blank and positive from the stack with no layer, so the calculation doesn't show which way it moves a threshold.", "threshold_shift_of_all_cells_V": {"mean": -0.099, "standard_error": 0.079, "cells": 126, "mean_from_the_stack_with_no_layer": 0.168}, "r2SCAN": {"vacuum_step_hafnia_less_silica_eV": -1.205, "slab_gap_eV": 3.497, "highest_filled_state_shares": {"O": 0.94, "Si": 0.0, "Hf": 0.04, "B": 0.02, "Nb": 0.0}, "lowest_empty_state_shares": {"O": 0.31, "Si": 0.0, "Hf": 0.07, "B": 0.0, "Nb": 0.61}, "threshold_shift_V": -0.223, "largest_force_left_eV_per_angstrom": 0.141, "dopants": {"B": {"effective_coordination_number": 3.13, "oxygen_bond_angstrom": 1.387, "share_of_its_oxygens_on_Si": 0.18, "share_of_its_oxygens_on_Hf": 0.71}, "Nb": {"effective_coordination_number": 4.92, "oxygen_bond_angstrom": 1.957, "share_of_its_oxygens_on_Si": 0.09, "share_of_its_oxygens_on_Hf": 0.73}}, "Si_O_Si_bridges": 44, "oxygens_on_one_Si": 8, "O_O_bonds": 0}, "structure_from_the_learned_potentials": {"cell_angstrom": [10.5, 10.5, 29.0], "elements": "O Si Si Si O O O Si O O O Si Si O Si O Si Si Si O Si O O Si O O O Si Si O O O O O Si O O Si O O Si O O O O Si O O Si O O O O Si O Si O O O Si Si O O Si O O O O O O O O O O O O O O O Hf O O O Hf O O O Hf O O Hf O Hf O O O O Hf O O O Hf O O Hf O O Hf Hf Hf O O O Hf O Hf O O O O O Hf Hf Hf Hf O O O Hf Hf O O Hf O O O Hf Hf Hf O Hf O O O B O O O B B Nb B O O O B O O Nb O O O B O O O", "tags": "0011110000011011100100011010011000111010011111001101010011111000110111101221211111121212122121112112222112212112212122121212211112221222112122211111111111111111111111", "positions_angstrom": [[3.377, 3.662, 5.947], [4.443, 4.417, 6.931], [7.187, 6.631, 9.114], [3.079, 10.254, 12.211], [7.597, 7.299, 12.319], [0.729, 5.275, 13.526], [4.053, 10.207, 8.395], [3.452, 9.07, 7.392], [10.32, 10.194, 5.76], [0.429, 7.787, 7.043], [9.6, 4.135, 7.258], [3.298, 0.354, 15.265], [4.753, 0.312, 9.736], [0.727, 4.237, 5.303], [5.222, 3.862, 12.782], [4.128, 1.769, 9.705], [0.856, 8.099, 11.277], [1.226, 7.245, 8.392], [0.24, 4.218, 8.377], [1.636, 6.742, 20.044], [5.361, 7.169, 6.875], [0.87, 9.965, 8.215], [9.397, 2.346, 5.269], [8.364, 8.338, 11.344], [0.884, 1.241, 9.967], [4.699, 8.564, 6.488], [8.288, 2.023, 10.934], [9.644, 3.925, 5.671], [10.428, 0.563, 8.89], [1.928, 9.186, 11.799], [9.038, 0.019, 9.478], [4.219, 6.012, 6.808], [7.773, 5.666, 7.902], [6.551, 6.678, 5.883], [1.545, 2.144, 11.123], [4.81, 3.745, 11.196], [10.001, 3.79, 9.778], [0.819, 9.331, 6.715], [5.599, 2.528, 13.591], [2.749, 7.837, 8.23], [1.814, 3.294, 6.149], [8.201, 7.72, 9.808], [2.497, 1.266, 12.069], [3.478, 10.12, 13.793], [6.511, 4.864, 12.803], [4.136, 6.336, 13.711], [6.019, 4.172, 6.538], [0.948, 5.666, 8.488], [7.82, 0.526, 10.428], [6.377, 0.492, 9.677], [9.992, 1.498, 7.637], [9.892, 8.458, 11.849], [1.41, 1.772, 5.739], [3.886, 3.319, 9.931], [2.364, 9.515, 6.264], [7.235, 5.285, 6.393], [2.837, 9.77, 16.43], [2.338, 3.414, 10.482], [0.655, 7.953, 9.706], [9.428, 3.184, 11.196], [6.433, 6.239, 11.967], [4.112, 3.984, 8.455], [5.928, 7.349, 8.403], [10.37, 1.303, 6.055], [6.563, 5.839, 10.388], [0.252, 2.6, 11.991], [1.483, 3.366, 7.747], [7.733, 9.834, 11.531], [4.3, 10.086, 11.134], [8.961, 4.256, 12.314], [2.536, 6.813, 13.656], [8.346, 4.826, 5.276], [8.668, 1.224, 20.073], [3.366, 5.239, 21.913], [10.364, 10.488, 21.91], [8.684, 6.576, 20.119], [6.864, 7.766, 21.723], [2.061, 1.416, 15.145], [0.49, 3.187, 15.038], [3.549, 7.945, 19.644], [9.834, 9.056, 17.589], [3.259, 1.567, 18.003], [4.41, 7.028, 15.125], [10.365, 3.765, 23.299], [5.314, 3.891, 19.958], [8.614, 2.471, 23.67], [3.284, 9.803, 19.094], [1.615, 1.102, 22.193], [8.419, 2.629, 14.683], [5.114, 7.724, 23.678], [3.366, 3.764, 23.295], [4.71, 1.026, 15.814], [5.117, 1.101, 22.193], [1.281, 6.598, 11.7], [7.902, 8.491, 15.521], [3.568, 4.752, 18.842], [3.364, 2.513, 21.709], [9.523, 7.502, 16.2], [6.798, 0.698, 18.477], [1.619, 4.912, 23.729], [3.365, 10.486, 21.907], [8.615, 6.357, 22.21], [1.614, 2.471, 23.663], [1.263, 3.802, 19.044], [2.555, 7.504, 15.853], [8.615, 10.168, 23.727], [10.366, 5.241, 21.917], [4.959, 10.495, 18.06], [10.364, 9.021, 23.305], [6.952, 7.504, 19.49], [1.667, 1.437, 20.058], [5.115, 2.47, 23.665], [10.358, 2.516, 21.712], [10.19, 2.712, 19.613], [5.116, 4.91, 23.728], [6.834, 2.503, 19.552], [10.356, 7.768, 21.724], [8.612, 7.725, 23.685], [7.393, 7.535, 17.546], [6.864, 2.514, 21.71], [6.089, 2.923, 17.584], [8.614, 1.104, 22.195], [6.329, 2.311, 15.446], [5.117, 6.353, 22.206], [6.866, 3.763, 23.298], [5.935, 9.279, 16.751], [5.092, 6.374, 19.986], [5.441, 8.845, 19.359], [8.701, 0.107, 18.255], [3.365, 9.02, 23.302], [6.867, 5.24, 21.915], [1.616, 10.166, 23.724], [1.695, 0.26, 18.335], [5.114, 10.166, 23.724], [1.612, 7.725, 23.677], [8.617, 4.912, 23.731], [1.749, 5.596, 18.246], [3.402, 2.777, 19.604], [6.865, 9.019, 23.304], [1.879, 5.708, 16.313], [1.615, 6.354, 22.207], [6.866, 10.486, 21.91], [3.363, 7.764, 21.721], [4.96, 1.373, 20.005], [4.961, 5.05, 19.178], [10.371, 1.309, 18.099], [9.146, 5.608, 15.232], [8.454, 9.018, 19.633], [8.926, 1.528, 15.375], [6.982, 8.446, 16.535], [10.14, 7.935, 19.483], [5.98, 4.251, 17.128], [5.784, 5.277, 18.004], [4.053, 4.715, 13.553], [10.19, 1.005, 15.218], [1.504, 6.201, 12.966], [6.094, 4.274, 15.777], [8.031, 1.018, 16.271], [9.736, 4.302, 14.122], [4.998, 6.895, 12.434], [10.401, 6.669, 18.033], [3.002, 7.334, 17.864], [0.775, 1.856, 15.105], [8.502, 3.608, 19.202], [0.874, 9.322, 19.585], [0.663, 8.002, 15.336]]}, "structure_after_r2SCAN": {"cell_angstrom": [10.5, 10.5, 29.0], "elements": "O Si Si Si O O O Si O O O Si Si O Si O Si Si Si O Si O O Si O O O Si Si O O O O O Si O O Si O O Si O O O O Si O O Si O O O O Si O Si O O O Si Si O O Si O O O O O O O O O O O O O O O Hf O O O Hf O O O Hf O O Hf O Hf O O O O Hf O O O Hf O O Hf O O Hf Hf Hf O O O Hf O Hf O O O O O Hf Hf Hf Hf O O O Hf Hf O O Hf O O O Hf Hf Hf O Hf O O O B O O O B B Nb B O O O B O O Nb O O O B O O O", "tags": "0011110000011011100100011010011000111010011111001101010011111000110111101221211111121212122121112112222112212112212122121212211112221222112122211111111111111111111111", "positions_angstrom": [[3.377, 3.662, 5.947], [4.443, 4.417, 6.931], [7.197, 6.632, 9.095], [3.096, 10.131, 12.093], [7.594, 7.276, 12.278], [0.971, 4.834, 13.307], [4.053, 10.207, 8.395], [3.452, 9.07, 7.392], [10.32, 10.194, 5.76], [0.429, 7.787, 7.043], [9.6, 4.135, 7.258], [3.341, 0.073, 15.086], [4.76, 0.319, 9.696], [0.727, 4.237, 5.303], [5.34, 3.719, 12.667], [4.047, 1.733, 9.677], [0.74, 8.092, 11.273], [1.226, 7.245, 8.392], [0.24, 4.218, 8.377], [1.448, 6.098, 19.738], [5.361, 7.169, 6.875], [0.87, 9.965, 8.215], [9.397, 2.346, 5.269], [8.295, 8.373, 11.311], [0.909, 1.263, 9.923], [4.699, 8.564, 6.488], [8.265, 2.008, 10.902], [9.644, 3.925, 5.671], [10.428, 0.563, 8.89], [1.939, 9.066, 11.714], [9.043, 0.014, 9.486], [4.219, 6.012, 6.808], [7.773, 5.666, 7.902], [6.551, 6.678, 5.883], [1.572, 2.097, 11.125], [4.949, 3.655, 11.08], [10.025, 3.754, 9.767], [0.819, 9.331, 6.715], [5.709, 2.351, 13.42], [2.749, 7.837, 8.23], [1.814, 3.294, 6.149], [8.172, 7.756, 9.778], [2.498, 1.143, 12.02], [3.579, 9.898, 13.616], [6.585, 4.771, 12.748], [4.14, 6.104, 13.53], [6.019, 4.172, 6.538], [0.948, 5.666, 8.488], [7.788, 0.528, 10.38], [6.369, 0.56, 9.591], [9.992, 1.498, 7.637], [9.816, 8.643, 11.78], [1.41, 1.772, 5.739], [3.896, 3.289, 9.911], [2.364, 9.515, 6.264], [7.235, 5.285, 6.393], [2.954, 9.381, 16.167], [2.38, 3.401, 10.558], [0.618, 7.923, 9.698], [9.436, 3.123, 11.154], [6.493, 6.146, 11.915], [4.112, 3.984, 8.455], [5.928, 7.349, 8.403], [10.37, 1.303, 6.055], [6.652, 5.768, 10.343], [0.235, 2.491, 11.976], [1.483, 3.366, 7.747], [7.591, 9.838, 11.47], [4.335, 10.017, 11.046], [9.004, 4.198, 12.268], [2.562, 6.592, 13.377], [8.346, 4.826, 5.276], [8.457, 0.709, 19.712], [3.119, 4.686, 21.568], [10.118, 9.935, 21.565], [8.455, 6.103, 19.762], [6.618, 7.213, 21.378], [2.078, 1.081, 14.953], [0.545, 2.888, 15.023], [3.208, 7.59, 19.379], [10.08, 8.818, 17.42], [2.93, 1.12, 17.672], [4.384, 6.728, 14.974], [10.119, 3.212, 22.954], [5.062, 3.417, 19.657], [8.367, 1.918, 23.325], [3.153, 9.437, 18.785], [1.368, 0.548, 21.847], [8.516, 2.407, 14.456], [4.868, 7.17, 23.333], [3.119, 3.21, 22.95], [4.73, 0.759, 15.642], [4.87, 0.547, 21.848], [0.871, 6.567, 11.771], [8.035, 8.376, 15.356], [3.446, 4.261, 18.333], [3.117, 1.959, 21.364], [9.587, 7.258, 15.944], [6.619, 0.336, 18.053], [1.372, 4.358, 23.384], [3.118, 9.932, 21.562], [8.368, 5.804, 21.865], [1.368, 1.918, 23.318], [1.1, 3.333, 18.758], [2.51, 7.178, 15.607], [8.369, 9.615, 23.381], [10.119, 4.688, 21.572], [4.799, 10.008, 17.713], [10.118, 8.467, 22.96], [6.67, 6.844, 19.012], [1.381, 0.892, 19.743], [4.868, 1.917, 23.32], [10.111, 1.963, 21.366], [10.002, 2.247, 19.3], [4.869, 4.357, 23.383], [6.613, 2.043, 19.241], [10.11, 7.214, 21.379], [8.366, 7.172, 23.34], [7.347, 7.087, 17.134], [6.617, 1.961, 21.365], [5.957, 2.654, 17.312], [8.368, 0.551, 21.85], [6.38, 2.047, 15.277], [4.871, 5.799, 21.861], [6.62, 3.21, 22.953], [5.904, 8.881, 16.409], [4.764, 5.877, 19.697], [5.241, 8.281, 18.934], [8.523, -0.306, 17.885], [3.119, 8.466, 22.957], [6.62, 4.686, 21.57], [1.37, 9.613, 23.378], [1.424, -0.317, 18.1], [4.867, 9.613, 23.379], [1.366, 7.171, 23.332], [8.37, 4.359, 23.385], [1.613, 5.123, 17.902], [3.162, 2.294, 19.232], [6.619, 8.465, 22.959], [1.705, 5.403, 15.966], [1.369, 5.8, 21.862], [6.619, 9.933, 21.565], [3.116, 7.211, 21.376], [4.757, 0.882, 19.629], [4.742, 4.598, 18.905], [10.173, 0.898, 17.784], [9.287, 5.398, 15.014], [8.313, 8.517, 19.163], [8.967, 1.267, 15.095], [6.992, 8.115, 16.234], [9.958, 7.472, 19.227], [6.06, 3.996, 16.92], [5.806, 4.969, 17.883], [4.111, 4.486, 13.415], [10.213, 0.706, 14.95], [1.451, 5.977, 12.821], [6.367, 4.072, 15.613], [8.012, 0.74, 15.934], [9.894, 4.041, 13.999], [5.011, 6.726, 12.3], [10.244, 6.289, 17.741], [2.773, 6.921, 17.603], [0.81, 1.553, 14.956], [8.299, 3.141, 18.946], [1.016, 8.588, 19.467], [0.675, 7.798, 15.024]]}, "run_times": ["melt and quench of 2 cells with the learned potential PET-MAD, 64 runs (166 atoms): 2,622 to 7,358 s each on 4 vCPUs (AMD EPYC, Intel Xeon).", "r²SCAN relaxation, 128 runs (166 atoms): 108 to 1,376 s each on 16 vCPUs (AMD EPYC, Intel Xeon).", "HSE06 single point, 4 runs (166 atoms): 600 to 848 s each on 16 vCPUs (AMD EPYC, Intel Xeon)."]}